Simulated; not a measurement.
{"formula": "Rb4TeSe", "space_group": "P4/mmm", "property": "refractive index and optical absorption", "method": {"name": "r²SCAN+rVV10 by independent particles, moved to HSE06's gap, without excitons, local fields, phonons or spin–orbit coupling", "program": "dft", "known_error": "In our tests on 54 crystals with direct gaps over 1.2 eV, it missed the refractive index measured below the gap by 3% on average, while Abbe numbers were about a quarter too high, and absorption near the edge was often only half the measured."}, "notes": ["If p, d or f levels of Te form a band edge, spin–orbit coupling mixes them, which can brighten a weak or forbidden transition, though not one that parity forbids.", "The onsets share the error of HSE06's gap. In our tests on 150 semiconductors to which it gave 1 to 4 eV, HSE06 missed the measured gap by 0.3 eV on average, and was up to about 1 eV too narrow in ionic ones.", "The remaining notes are on the crystal's structure and ground state.", "The gap in r²SCAN+rVV10 is typically 20 to 30% too narrow, by our tests.", "With spin–orbit coupling a gap in r²SCAN+rVV10 is usually too narrow, so it needn't be nearer the real one than the gap without."], "caution": "Some of these results are doubtful; see the notes after them.", "structure": {"cell": {"a": 5.806, "c": 8.261}, "sites": [["Rb", "4i", 0, 0.5, 0.2628], ["Te", "1a", 0, 0, 0], ["Se", "1d", 0.5, 0.5, 0.5]], "relaxed_in": "r²SCAN+rVV10", "starting_structure": "a calculated one from the Open Quantum Materials Database"}, "values": {"refractive_index_at_long_wavelengths": 1.85, "electronic_permittivity": 3.41, "refractive_index_at_589_nm": 1.96, "refractive_index_at_589_nm_by_polarisation": {"across c": 1.95, "along c": 1.96}, "birefringence_at_long_wavelengths": 0.005, "birefringence_at_589_nm": 0.007, "abbe_number": null, "onset_of_direct_absorption_at_1_per_μm_eV": 2.96, "onset_above_band_gap_eV": 0.3, "onset_of_direct_absorption_at_10_per_μm_eV": 3.58, "direct_absorption_at_589_nm_per_μm": 0, "efficiency_of_an_ideal_solar_cell_0.5_μm_thick_by_direct_absorption_percent": 4.8}, "ground_state": {"method": "r²SCAN+rVV10", "program": "dft", "energy_above_hull_meV_per_atom": 13, "magnetic_order": "none"}, "notes_on_the_results": {"notes": ["Every transition is moved up by 0.54 eV, which makes the least direct gap 2.67 eV, as in HSE06. That is also its band gap.", "The transition across r²SCAN+rVV10's least direct gap, at Γ, is weak: its Kane energy 2|p|²/m is 0.07 eV, as a mean over polarisations (0.11 across c and 0.00 along c). That is summed over the 2 transitions within about 0.03 eV of the lowest. The first transition at that point whose mean Kane energy is 1 eV or more lies 0.29 eV higher.", "Up to 10 eV, the mean ε₂, smoothed by 0.1 eV, has peaks of 4.6 at 4.3 eV, 6.7 at 5.7 eV and 3.5 at 8.5 eV.", "The mean index rises by 0.1075 from 656 to 486 nm, for an Abbe number of 8.9, which doesn't count, since the crystal absorbs at or near those wavelengths.", "Sunlight (AM1.5G) offers 4.3 mA/cm² above the band gap of 2.67 eV, of which a film 500 nm thick on a mirror, with no reflection at its front, absorbs 2.2. With only the radiative loss of a perfect absorber with that gap, a film's efficiency would be 4.8%.", "Spin–orbit coupling, which is left out, narrows the least direct gap by 0.19 eV, and may move the onsets by as much."]}, "run_times": {"this_property": ["HSE06 single point (6 atoms, 32 k-points): 5 s on 16 vCPUs (AMD EPYC).", "r²SCAN+rVV10 single point with independent-particle optics (6 atoms, 64 k-points, 80 bands, k·p interpolation between the k-points): 39 s on 4 vCPUs (Intel Xeon).", "r²SCAN+rVV10 single point with independent-particle optics (6 atoms, 64 k-points, 1 k-point for the optics, 15 empty bands): 19 s on 4 vCPUs (Intel Xeon).", "Together these used 5.2 vCPU-minutes."]}}